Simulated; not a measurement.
{"series": "Wurtzites with 4 Mg on cation sites and 4 Ti on cation sites, in a cell of 48 formula units, stress-free", "what_changes": "the host", "about": "These values are gathered from the members' own records, and the series may have further members that aren't given here. A pair of members is compared in the methods that have both. The methods disagree on it if two put it in opposite orders, each by more than any stated margin, and it's otherwise too close to tell if one is within that margin. Signs are counted likewise. A percentage is null where the mean size is within the margin. Agreement between methods doesn't show that they're right.", "quantities": [{"quantity": "the rock salt phase's energy over the wurtzite phase's, in meV per formula unit", "methods_and_checks": ["DFT, from structures that the learned potential PET-MAD proposed. Each semilocal functional has its own relaxations, and any other method is a single point on those of r²SCAN+rVV10. Rock salt's cations are always quasi-random. The nearest checks against measurements follow, for r²SCAN+rVV10. The dopant's share past which rock salt is lower than wurtzite, against where it first appears in films: 33% off on 4 values (mark 25%). This missed our marks. It's 49% against 35 to 40% in AlScN, 37% against 58% in ZnMgO, and 19% against 30% in AlCrN."], "members": [{"member": "AlN", "r²SCAN+rVV10": 187.9, "r²SCAN": 230.8, "PBEsol": 106.5, "LDA": 85.8, "HSE06": 186.3}, {"member": "GaN", "r²SCAN+rVV10": 642.5, "r²SCAN": 697.5, "PBEsol": 613.4, "LDA": 619.8, "HSE06": 706.2}, {"member": "Al0.75Sc0.25N", "r²SCAN+rVV10": 53.3, "r²SCAN": 99.3, "PBEsol": -16.1, "LDA": -44.0, "HSE06": 66.8}, {"member": "Al0.67Sc0.33N", "note": "The wurtzite phase isn't kept in LDA.", "r²SCAN+rVV10": 0.4, "r²SCAN": 46.4, "PBEsol": -58.9, "HSE06": 18.0}], "agreement": {"margin": 2.0, "all methods": {"on_each_member's_sign": {"agree": 2, "disagree": 2}, "on_each_pair's_order": {"agree": 6, "disagree": 0}}, "r²SCAN against r²SCAN+rVV10": {"on_each_member's_sign": {"agree": 3, "disagree": 0, "too_close_to_tell": 1}, "on_each_pair's_order": {"agree": 6, "disagree": 0}, "mean_difference": 47.5, "mean_absolute_difference_as_percent_of_the_mean_size": 21.5, "mean_absolute_difference_in_changes_between_members_as_percent_of_their_mean_size": 1.8}, "PBEsol against r²SCAN+rVV10": {"on_each_member's_sign": {"agree": 2, "disagree": 1, "too_close_to_tell": 1}, "on_each_pair's_order": {"agree": 6, "disagree": 0}, "mean_difference": -59.8, "mean_absolute_difference_as_percent_of_the_mean_size": 27.1, "mean_absolute_difference_in_changes_between_members_as_percent_of_their_mean_size": 8.1}, "HSE06 against r²SCAN+rVV10": {"on_each_member's_sign": {"agree": 3, "disagree": 0, "too_close_to_tell": 1}, "on_each_pair's_order": {"agree": 6, "disagree": 0}, "mean_difference": 23.3, "mean_absolute_difference_as_percent_of_the_mean_size": 10.9, "mean_absolute_difference_in_changes_between_members_as_percent_of_their_mean_size": 9.7}, "LDA against r²SCAN+rVV10": {"on_each_member's_sign": {"agree": 2, "disagree": 1}, "on_each_pair's_order": {"agree": 3, "disagree": 0}, "mean_difference": -74.0, "mean_absolute_difference_as_percent_of_the_mean_size": 25.1, "mean_absolute_difference_in_changes_between_members_as_percent_of_their_mean_size": 13.5}}}, {"quantity": "the wurtzite phase's gap, in eV", "methods_and_checks": ["DFT, from structures that the learned potential PET-MAD proposed. Each semilocal functional has its own relaxations, and any other method is a single point on those of r²SCAN+rVV10. The gap counts a defect's level. The nearest checks against measurements follow. The HSE06 gap, against AlScN, AlBN, AlYN and ZnMgO films: 12% off on 13 values (mark 10%); the changes are 39% off; 7 of 8 go the right way. This missed our marks."], "members": [{"member": "AlN", "r²SCAN+rVV10": 2.28, "r²SCAN": 2.28, "PBEsol": 1.98, "LDA": 1.97, "HSE06": 3.21}, {"member": "GaN", "r²SCAN+rVV10": 2.09, "r²SCAN": 2.1, "PBEsol": 1.8, "LDA": 1.76, "HSE06": 2.98}, {"member": "Al0.75Sc0.25N", "r²SCAN+rVV10": 2.22, "r²SCAN": 2.23, "PBEsol": 1.95, "LDA": 1.94, "HSE06": 3.1}, {"member": "Al0.67Sc0.33N", "note": "The wurtzite phase isn't kept in LDA.", "r²SCAN+rVV10": 2.21, "r²SCAN": 2.22, "PBEsol": 1.89, "HSE06": 3.07}], "agreement": {"margin": 0.03, "all methods": {"on_each_member's_sign": {"agree": 4, "disagree": 0}, "on_each_pair's_order": {"agree": 4, "disagree": 0, "too_close_to_tell": 2}}, "r²SCAN against r²SCAN+rVV10": {"on_each_member's_sign": {"agree": 4, "disagree": 0}, "on_each_pair's_order": {"agree": 5, "disagree": 0, "too_close_to_tell": 1}, "mean_difference": 0.0075, "mean_absolute_difference_as_percent_of_the_mean_size": 0.3, "mean_absolute_difference_in_changes_between_members_as_percent_of_their_mean_size": 5.2}, "PBEsol against r²SCAN+rVV10": {"on_each_member's_sign": {"agree": 4, "disagree": 0}, "on_each_pair's_order": {"agree": 4, "disagree": 0, "too_close_to_tell": 2}, "mean_difference": -0.295, "mean_absolute_difference_as_percent_of_the_mean_size": 13.4, "mean_absolute_difference_in_changes_between_members_as_percent_of_their_mean_size": 27.6}, "HSE06 against r²SCAN+rVV10": {"on_each_member's_sign": {"agree": 4, "disagree": 0}, "on_each_pair's_order": {"agree": 5, "disagree": 0, "too_close_to_tell": 1}, "mean_difference": 0.89, "mean_absolute_difference_as_percent_of_the_mean_size": 40.5, "mean_absolute_difference_in_changes_between_members_as_percent_of_their_mean_size": 37.9}, "LDA against r²SCAN+rVV10": {"on_each_member's_sign": {"agree": 3, "disagree": 0}, "on_each_pair's_order": {"agree": 2, "disagree": 0, "too_close_to_tell": 1}, "mean_difference": -0.307, "mean_absolute_difference_as_percent_of_the_mean_size": 14.0, "mean_absolute_difference_in_changes_between_members_as_percent_of_their_mean_size": 26.3}}}, {"quantity": "the barrier to uniform reversal by the layered hexagonal structure, in meV per formula unit", "methods_and_checks": ["DFT, from structures that the learned potential PET-MAD proposed. Each semilocal functional has its own relaxations, and any other method is a single point on those of r²SCAN+rVV10. A barrier is its top over the starting state, so it leaves out the larger climb from any lower structure on the way. Barriers have no measured values. The nearest checks against measurements follow, for r²SCAN+rVV10. The steepest slope of a uniform reversal's energy against its polarisation, in stress-free cells, against alloy films' coercive fields: 4.0 times as large on 9 values (mark 50%). This missed our marks. In clamped AlScN it's 6 times. Films switch by nuclei and moving walls. That slope's relative changes, against those of coercive fields: the changes are 39% off; 12 of 14 go the right way. This met our marks."], "members": [{"member": "AlN", "r²SCAN+rVV10": 143.7, "r²SCAN": 152.5, "PBEsol": 116.4, "LDA": 112.3, "HSE06": 143.1}, {"member": "GaN", "r²SCAN+rVV10": 350.9, "r²SCAN": 359.6, "PBEsol": 331.4, "LDA": 341.2, "HSE06": 356.9}, {"member": "Al0.75Sc0.25N", "r²SCAN+rVV10": 55.7, "r²SCAN": 64.4, "PBEsol": 32.9, "LDA": 25.7, "HSE06": 56.0}, {"member": "Al0.67Sc0.33N", "note": "The wurtzite phase isn't kept in LDA. Its own record lists a doubt. In PBEsol, the reversed state of the route by the layered hexagonal structure had 1 of its 24 columns turn back.", "r²SCAN+rVV10": 29.0, "r²SCAN": 37.6, "HSE06": 30.0}], "agreement": {"margin": 2.0, "all methods": {"on_each_member's_sign": {"agree": 4, "disagree": 0}, "on_each_pair's_order": {"agree": 6, "disagree": 0}}, "r²SCAN against r²SCAN+rVV10": {"on_each_member's_sign": {"agree": 4, "disagree": 0}, "on_each_pair's_order": {"agree": 6, "disagree": 0}, "mean_difference": 8.7, "mean_absolute_difference_as_percent_of_the_mean_size": 6.0, "mean_absolute_difference_in_changes_between_members_as_percent_of_their_mean_size": 0.1}, "HSE06 against r²SCAN+rVV10": {"on_each_member's_sign": {"agree": 4, "disagree": 0}, "on_each_pair's_order": {"agree": 6, "disagree": 0}, "mean_difference": 1.68, "mean_absolute_difference_as_percent_of_the_mean_size": 1.4, "mean_absolute_difference_in_changes_between_members_as_percent_of_their_mean_size": 1.9}, "PBEsol against r²SCAN+rVV10": {"on_each_member's_sign": {"agree": 3, "disagree": 0}, "on_each_pair's_order": {"agree": 3, "disagree": 0}, "mean_difference": -23.2, "mean_absolute_difference_as_percent_of_the_mean_size": 12.6, "mean_absolute_difference_in_changes_between_members_as_percent_of_their_mean_size": 2.6}, "LDA against r²SCAN+rVV10": {"on_each_member's_sign": {"agree": 3, "disagree": 0}, "on_each_pair's_order": {"agree": 3, "disagree": 0}, "mean_difference": -23.7, "mean_absolute_difference_as_percent_of_the_mean_size": 12.9, "mean_absolute_difference_in_changes_between_members_as_percent_of_their_mean_size": 7.4}}}, {"quantity": "the barrier on the lowest free path found, in meV per formula unit", "methods_and_checks": ["DFT, from structures that the learned potential PET-MAD proposed. Each semilocal functional has its own relaxations, and any other method is a single point on those of r²SCAN+rVV10. A barrier is its top over the starting state, so it leaves out the larger climb from any lower structure on the way. On a free path the rows of atoms needn't reverse in step, so its barrier depends on the cell's size. The main method is r²SCAN+rVV10. The other methods have only the saddle that is highest in the main one. Barriers have no measured values. The nearest checks against measurements follow, for r²SCAN+rVV10. The steepest slope of a uniform reversal's energy against its polarisation, in stress-free cells, against alloy films' coercive fields: 4.0 times as large on 9 values (mark 50%). This missed our marks. In clamped AlScN it's 6 times. Films switch by nuclei and moving walls. That slope's relative changes, against those of coercive fields: the changes are 39% off; 12 of 14 go the right way. This met our marks."], "members": [{"member": "AlN", "r²SCAN+rVV10": 79.3, "r²SCAN": 76.0, "PBEsol": 76.5, "LDA": 79.6, "HSE06": 75.8}, {"member": "GaN", "r²SCAN+rVV10": 102.4, "r²SCAN": 97.2, "PBEsol": 95.7, "LDA": 101.9, "HSE06": 93.8}, {"member": "Al0.75Sc0.25N", "note": "Its own record lists a doubt. In LDA no saddle was found near the free path's top, so it has no value there.", "r²SCAN+rVV10": 45.9, "r²SCAN": 54.3, "PBEsol": 25.4, "HSE06": 46.3}, {"member": "Al0.67Sc0.33N", "note": "The wurtzite phase isn't kept in LDA. Its own record lists a doubt. In r²SCAN and PBEsol no saddle was found near the free path's top, so it has no value there.", "r²SCAN+rVV10": 18.5, "HSE06": 20.0}], "agreement": {"margin": 2.0, "all methods": {"on_each_member's_sign": {"agree": 4, "disagree": 0}, "on_each_pair's_order": {"agree": 6, "disagree": 0}}, "HSE06 against r²SCAN+rVV10": {"on_each_member's_sign": {"agree": 4, "disagree": 0}, "on_each_pair's_order": {"agree": 6, "disagree": 0}, "mean_difference": -2.55, "mean_absolute_difference_as_percent_of_the_mean_size": 5.7, "mean_absolute_difference_in_changes_between_members_as_percent_of_their_mean_size": 12.0}, "r²SCAN against r²SCAN+rVV10": {"on_each_member's_sign": {"agree": 3, "disagree": 0}, "on_each_pair's_order": {"agree": 3, "disagree": 0}, "mean_difference": -0.0333, "mean_absolute_difference_as_percent_of_the_mean_size": 7.4, "mean_absolute_difference_in_changes_between_members_as_percent_of_their_mean_size": 24.1}, "PBEsol against r²SCAN+rVV10": {"on_each_member's_sign": {"agree": 3, "disagree": 0}, "on_each_pair's_order": {"agree": 3, "disagree": 0}, "mean_difference": -10.0, "mean_absolute_difference_as_percent_of_the_mean_size": 13.2, "mean_absolute_difference_in_changes_between_members_as_percent_of_their_mean_size": 31.3}, "LDA against r²SCAN+rVV10": {"on_each_member's_sign": {"agree": 2, "disagree": 0}, "on_each_pair's_order": {"agree": 1, "disagree": 0}, "mean_difference": -0.1, "mean_absolute_difference_as_percent_of_the_mean_size": 0.4, "mean_absolute_difference_in_changes_between_members_as_percent_of_their_mean_size": 3.5}}}, {"quantity": "the polarisation that reverses by the layered hexagonal structure, in μC/cm²", "methods_and_checks": ["DFT, from structures that the learned potential PET-MAD proposed. Each semilocal functional has its own relaxations, and any other method is a single point on those of r²SCAN+rVV10. The nearest checks against measurements follow, for r²SCAN+rVV10. The polarisation, against the remanent one of AlScN, AlBN, AlYN, AlGdN, GaScN and ZnMgO films: 7% off on 15 values (mark 10%); the changes are 37% off; 6 of 6 go the right way. This met our marks."], "members": [{"member": "AlN", "r²SCAN+rVV10": 129.0, "r²SCAN": 128.9, "PBEsol": 127.8, "LDA": 129.6}, {"member": "GaN", "r²SCAN+rVV10": 130.9, "r²SCAN": 130.4, "PBEsol": 130.6, "LDA": 133.2}, {"member": "Al0.75Sc0.25N", "r²SCAN+rVV10": 108.4, "r²SCAN": 109.5, "PBEsol": 105.5, "LDA": 104.7}, {"member": "Al0.67Sc0.33N", "note": "The wurtzite phase isn't kept in LDA. Its own record lists a doubt. In PBEsol, the reversed state of the route by the layered hexagonal structure had 1 of its 24 columns turn back.", "r²SCAN+rVV10": 96.9, "r²SCAN": 99.9}], "agreement": {"margin": 0.3, "all methods": {"on_each_member's_sign": {"agree": 4, "disagree": 0}, "on_each_pair's_order": {"agree": 6, "disagree": 0}}, "r²SCAN against r²SCAN+rVV10": {"on_each_member's_sign": {"agree": 4, "disagree": 0}, "on_each_pair's_order": {"agree": 6, "disagree": 0}, "mean_difference": 0.875, "mean_absolute_difference_as_percent_of_the_mean_size": 1.0, "mean_absolute_difference_in_changes_between_members_as_percent_of_their_mean_size": 9.5}, "PBEsol against r²SCAN+rVV10": {"on_each_member's_sign": {"agree": 3, "disagree": 0}, "on_each_pair's_order": {"agree": 3, "disagree": 0}, "mean_difference": -1.47, "mean_absolute_difference_as_percent_of_the_mean_size": 1.2, "mean_absolute_difference_in_changes_between_members_as_percent_of_their_mean_size": 11.6}, "LDA against r²SCAN+rVV10": {"on_each_member's_sign": {"agree": 3, "disagree": 0}, "on_each_pair's_order": {"agree": 3, "disagree": 0}, "mean_difference": -0.267, "mean_absolute_difference_as_percent_of_the_mean_size": 1.8, "mean_absolute_difference_in_changes_between_members_as_percent_of_their_mean_size": 26.7}}}]}